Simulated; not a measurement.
{"material": "amorphous Ge₁₀As₅Se₄₅Te₄₀", "nominal_atomic_percent": {"As": 5.0, "Ge": 10.0, "Se": 45.0, "Te": 40.0}, "how_its_cells_were_made": "A learned potential (a NEP) cooled 6 melts of about 100 atoms (starting temperature 1200 K) at 0.7 K/ps, under 0.3 GPa, and another, PET-MAD, annealed them. VASP, in r²SCAN+rVV10 without spin, then relaxed each glass's atoms and volume at 0 K. The melts were cooled under a load, which was chosen to bring six trial glasses near their measured densities. So fast a quench leaves more disorder than a real glass has, and the composition may really crystallise or unmix.", "cells": 6, "density": {"method": "The volume that VASP's r²SCAN+rVV10 gave after the learned potential's quench.", "known_error": "It was about 4% under the measured density in 32 chalcogenide glasses and films.", "g_per_cm3": 4.94}, "thermal_conductivity": {"method": "Calculated by the harmonic theory of Allen and Feldman, in r²SCAN+rVV10 without spin, by our plane-wave PAW DFT code. That relaxed each cell's atoms again at its volume, to 0.003 eV/Å, and found its force constants by perturbation theory, at 300 eV and Γ. They were interpolated to 4×4×4 wavevectors, with the long-ranged forces of the Born charges. Those forces are left out in cell 1, where the filled and empty levels at that k-point, which may be a defect's, lie within 0.5 eV, and the levels there are smeared by 0.05 eV. A mode's diffusivity sums its couplings to the others by the heat flux, and we gave that sum's delta function a Gaussian's standard deviation of 0.3 to 0.33 meV, which is four spacings of the lower half of the modes. The modes have Bose–Einstein statistics, and the structure is frozen at every temperature. Anharmonicity, the long free paths of sound waves, any electrons' heat and a film's interfaces are left out.", "known_error": "It usually reads low, and it failed its check on changes. For about 35 chalcogenide glasses and films at room temperature, it gave a median of about 0.75 of the measured value, and 0.6 to 1.15 for eight in ten. Most bulk selenides read about 0.7, as did Ge₂Sb₂Te₅, the best-measured film, while one laboratory's films and two Te-rich glasses mostly read high. It followed the changes among bulk Ge–Ga–Se glasses, but among like tellurides it did worse than assuming none. Other temperatures are unchecked, and many such glasses soften or crystallise below 600 K.", "numerical_tests": "In tests on about ten chalcogenide cells, another k-point moved the value at 300 K by up to 4%, and the recommended 500 eV by about 1% at most. Leaving out the Born charges' forces lowered it by 2 to 6%. VASP's force constants, with our own sum, gave 7% more in one cell. Twice the atoms moved GeSe₂'s by −1 ± 3%.", "cautions": ["Some of these results are doubtful; see the notes after them."], "at_300_k_w_per_m_k": 0.127, "its_standard_error_over_the_cells": 0.003, "by_cell_at_300_k_w_per_m_k": {"1": 0.119, "2": 0.124, "3": 0.133, "4": 0.13, "5": 0.134, "6": 0.121}, "thermal_diffusivity_at_300_k_mm2_per_s": 0.104, "by_temperature_w_per_m_k": {"100 K": 0.119, "150 K": 0.124, "200 K": 0.125, "250 K": 0.126, "300 K": 0.127, "400 K": 0.127, "500 K": 0.128, "600 K": 0.128}, "notes_on_the_results": {"cautions": ["In cell 4, some interpolated modes away from Γ are imaginary, and are left out."]}}, "minimum_thermal_conductivity": {"method": "Cahill and Pohl's formula, for comparison, with the speeds of sound from Voigt's averages of VASP's r²SCAN+rVV10 elastic constants. For those a learned potential proposed how the ions follow a strain.", "known_error": "It reads high. For about 35 chalcogenides, the value at 300 K was a median 1.3 times the measured one, and 1.1 to 2.1 for eight in ten. Such cells' Young's moduli average about 14% under the measured ones, so the speeds are probably a little low.", "longitudinal_and_transverse_speeds_km_per_s": [2.11, 1.16], "at_300_k_w_per_m_k": 0.24, "at_high_temperature_w_per_m_k": 0.24}, "thermodynamics": {"method": "Our harmonic sums over the same r²SCAN+rVV10 modes of our DFT code, at constant volume.", "known_error": "They weren't checked against measurements. They leave out anharmonicity, expansion, the glass transition and the configurational entropy.", "heat_capacity_j_per_g_k": {"100 K": 0.194, "150 K": 0.222, "200 K": 0.235, "250 K": 0.242, "300 K": 0.246, "400 K": 0.25, "500 K": 0.252, "600 K": 0.253}, "vibrational_entropy_at_300_k_j_per_k_and_mole_of_atoms": 45.8, "zero_point_energy_mev_per_atom": 22.4}, "vibrations": {"method": "Our sums over the same harmonic r²SCAN+rVV10 modes and Allen–Feldman diffusivities of our DFT code, with the cells pooled. A participation ratio is 1 where all atoms share a mode's energy equally.", "known_error": "They weren't checked against measurements. In four cells of various glasses, VASP's wavenumbers agreed within about 5 cm⁻¹ (root mean square). So small a cell describes the lowest band poorly, and overstates a localised mode's participation ratio.", "columns": ["per cent of the modes", "their mean diffusivity in mm²/s", "per cent of the conductivity at 300 K", "their mean participation ratio at Γ", "per cent of the infrared intensity at Γ, by the Born charges of cells 2, 3, 4, 5 and 6"], "by_wavenumber_per_cm": {"0 to 20": [3.8, 0.393, 14.7, 0.38, 0.6], "20 to 40": [11.7, 0.253, 29.3, 0.47, 3.3], "40 to 60": [13.2, 0.174, 22.8, 0.44, 4.7], "60 to 80": [13.1, 0.124, 16.1, 0.42, 6.7], "80 to 100": [10.8, 0.081, 8.6, 0.36, 8.3], "100 to 120": [7.3, 0.049, 3.5, 0.24, 7.3], "120 to 140": [4.5, 0.027, 1.2, 0.14, 6.2], "140 to 160": [3.9, 0.017, 0.6, 0.09, 6.1], "160 to 180": [5.5, 0.014, 0.8, 0.08, 8.4], "180 to 200": [5.7, 0.013, 0.7, 0.09, 5.7], "200 to 220": [4.8, 0.011, 0.5, 0.07, 6.9], "220 to 240": [3.6, 0.007, 0.2, 0.06, 8.3], "240 to 260": [4.3, 0.012, 0.5, 0.07, 10.0], "260 to 280": [3.7, 0.008, 0.2, 0.06, 9.2], "280 to 300": [3.2, 0.009, 0.3, 0.06, 6.2], "300 to 320": [0.8, 0.009, 0.1, 0.06, 2.1]}}, "dielectric_response": {"method": "Perturbation theory in r²SCAN+rVV10 by our DFT code, on one shifted k-point, with the ions' part from the harmonic modes at Γ. One soft mode can dominate that part in a cell, so these are medians over cells 2, 3, 4, 5 and 6.", "known_error": "These weren't checked against measurements, and defect levels in a quenched cell's gap can inflate them. In 99 chalcogenide cells the electronic constant was a median 6% above that of a method in VASP, and the static one 9%. In cells 2, 3, 4, 5 and 6, the program warned that the k-points may be too few for this response.", "electronic_dielectric_constant": 11.6, "static_dielectric_constant": 20.2, "mean_born_charges_e": {"As": 1.79, "Ge": 2.58, "Se": -1.14, "Te": 0.44}}, "run_times": ["r²SCAN+rVV10 relaxation, perturbation theory and Allen–Feldman sums in our DFT code (97 atoms): 992 s on 16 vCPUs (AMD EPYC).", "r²SCAN+rVV10 relaxation, perturbation theory with a field and Allen–Feldman sums in our DFT code, 5 runs (99 to 101 atoms): 1,201 to 3,246 s each on 16 vCPUs (AMD EPYC)."]}